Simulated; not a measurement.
{"formula": "LiHoZrS4", "space_group": "Imma", "property": "refractive index and optical absorption", "method": {"name": "r²SCAN by independent particles, moved to HSE06's gap, without excitons, local fields, phonons or spin–orbit coupling", "program": "our DFT code", "known_error": "We have no test with 4f electrons held in the core, and in our tests on 54 other crystals with direct gaps over 1.2 eV, it missed the refractive index measured below the gap by 3% on average."}, "notes": ["The 4f electrons of Ho are held in the core, so every transition from or to them is missing, and the real crystal can absorb light below these onsets.", "The onsets share the error of HSE06's gap. In our tests on six semiconductors with 4f electrons in the core, HSE06's gap was narrower than the measured one, mostly an edge of absorption, by 0.35 eV on average and by up to 0.6.", "The remaining notes are on the crystal's structure and ground state.", "Ho is calculated as trivalent, with its 4f electrons held in the core, so their moment and levels are left out. Its PAW file is pslibrary's, regenerated with an added f projector that was set by agreement with VASP.", "The gap in r²SCAN is typically 20 to 30% too narrow, by our tests."], "caution": "Some of these results are doubtful; see the notes after them.", "structure": {"cell": {"a": 7.558, "b": 7.824, "c": 10.91}, "sites": [["Li", "4e", 0, 0.25, 0.6212], ["Ho", "4a", 0, 0, 0], ["Zr", "4c", 0.25, 0.25, 0.25], ["S", "8h", 0, 0.0223, 0.2492], ["S", "8i", 0.2449, 0.25, 0.0154]], "relaxed_in": "r²SCAN", "starting_structure": "a calculated one from the Alexandria database"}, "values": {"refractive_index_at_long_wavelengths": 2.46, "electronic_permittivity": 6.03, "refractive_index_at_589_nm": 2.73, "refractive_index_at_589_nm_by_polarisation": {"along a": 2.85, "along b": 2.58, "along c": 2.75}, "birefringence_at_long_wavelengths": 0.123, "birefringence_at_589_nm": 0.268, "abbe_number": null, "onset_of_direct_absorption_at_1_per_μm_eV": 2.25, "onset_above_band_gap_eV": 0.24, "onset_of_direct_absorption_at_10_per_μm_eV": 2.99, "direct_absorption_at_589_nm_per_μm": 0.39, "efficiency_of_an_ideal_solar_cell_0.5_μm_thick_by_direct_absorption_percent": 16.6}, "ground_state": {"method": "r²SCAN", "program": "our DFT code", "energy_above_hull_meV_per_atom": 0, "magnetic_order_without_4f_moments": "none"}, "notes_on_the_results": {"notes": ["Every transition is moved up by 0.53 eV, which makes the least direct gap 2.02 eV, as in HSE06. That is also its band gap.", "The transition across r²SCAN's least direct gap, at Γ, is weak: its Kane energy 2|p|²/m is 0.23 eV, as a mean over polarisations (0.68 along a, 0.00 along b and 0.00 along c). The first transition at that point whose mean Kane energy is 1 eV or more lies 0.90 eV higher.", "Some polarisation reaches 1 per μm at 2.11 eV, and at 2.43 eV all of them do, a spread of 0.32 eV. By axis, it is first reached at 2.11 eV along a, 2.43 eV along b and 2.38 eV along c.", "Up to 9 eV, the mean ε₂, smoothed by 0.1 eV, has peaks of 7.8 at 3.6 eV and 8.1 at 6.8 eV.", "Light of 589 nm lies above the direct gap, so the index there is the real part of a complex one, which we haven't tested and which can change fast with the wavelength. The mean index rises by 0.2642 from 656 to 486 nm, for an Abbe number of 6.6, which doesn't count, since the crystal absorbs at or near those wavelengths.", "Sunlight (AM1.5G) offers 14.2 mA/cm² above the band gap of 2.02 eV, of which a film 500 nm thick on a mirror, with no reflection at its front, absorbs 10.5. With only the radiative loss of a perfect absorber with that gap, a film's efficiency would be 16.6%."]}, "run_times": {"this_property": ["Our DFT code, HSE06 single point with band energies (14 atoms, 48 k-points, bands at 1 k-point): 87 s on 16 vCPUs (Intel Xeon).", "Our DFT code, r²SCAN single point with independent-particle optics (14 atoms, 72 k-points, 36-point k-mesh for the optics, 131 bands, k·p interpolation between the k-points): 89 s on 4 vCPUs (Intel Xeon).", "Our DFT code, r²SCAN single point with independent-particle optics (14 atoms, 72 k-points, 1 k-point for the optics, 41 empty bands): 24 s on 4 vCPUs (Intel Xeon).", "Together these used 31 vCPU-minutes."]}}